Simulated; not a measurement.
{"formula": "Ni4GeSi3", "space_group": "Pm", "property": "Bader charges", "method": {"name": "r²SCAN, with Bader's analysis of the density", "program": "our DFT code", "known_error": "In our tests on over 100 crystals, our DFT code's and VASP's mean charges of an element differed by 0.01 e in the median, and by about 0.3 e at most, in perchlorates, where our DFT code's match a calculation with all the electrons."}, "notes": ["Sites are numbered by element in the order of the structure's list, and are given only where an element's atoms differ by 0.05 e or more.", "A Bader charge is not an oxidation state: in a salt it's usually smaller, and in an alloy it also counts how the atoms share the space.", "Our own script averages the atoms' charges, and gives any maximum of the density on a bond between two like atoms of a non-metal or metalloid to those atoms.", "Electrons between the atoms, as in an electride, count as an atom's unless the density has a maximum there."], "structure": {"cell": {"a": 5.172, "b": 3.357, "c": 5.644, "beta": 90.07}, "sites": [["Ni", "1a", 0, 0, 0], ["Ni", "1a", 0.4943, 0, 0.8825], ["Ni", "1b", 0.0183, 0.5, 0.3692], ["Ni", "1b", 0.5029, 0.5, 0.4931], ["Ge", "1a", 0.8227, 0, 0.6017], ["Si", "1a", 0.3247, 0, 0.2672], ["Si", "1b", 0.1895, 0.5, 0.7735], ["Si", "1b", 0.6863, 0.5, 0.1059]], "relaxed_in": "r²SCAN", "starting_structure": "a calculated one from the Open Quantum Materials Database"}, "values": {"mean_charges_e": {"Ni": -0.42, "Ge": 0.18, "Si": 0.49}, "charges_of_unlike_sites_e": {"Ni1": -0.42, "Ni2": -0.45, "Ni3": -0.34, "Ni4": -0.45, "Si1": 0.55, "Si2": 0.46, "Si3": 0.47}, "mean_basin_volumes_Å3": {"Ni": 12.0, "Ge": 13.8, "Si": 12.1}}, "ground_state": {"method": "r²SCAN", "program": "our DFT code", "energy_above_hull_meV_per_atom": 23, "magnetic_order": "none"}, "run_times": {"this_property": ["Our DFT code, r²SCAN single point with Bader charges (8 atoms, 900 k-points): 23 s on 16 vCPUs (AMD EPYC)."]}}